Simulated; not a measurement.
{"formula": "V5Fe2", "space_group": "C2/m", "property": "orbital make-up of the electronic states", "method": {"name": "r²SCAN, with Löwdin's projections of the states", "program": "our DFT code", "known_error": "In our tests on 61 crystals, our DFT code and VASP agreed within 0.05 eV on a centre and 1 point on a share nine times in ten, but another choice of orbitals often changes a share by 10 to 60% of itself, and typically moves a centre by 0.1 eV, or by 0.3 for an early metal's d and 0.7 for a metal's p."}, "notes": ["Our DFT code projects the states on free atoms' orbitals, made orthogonal by Löwdin's method, and our own script averages over energy, so counts and shares are approximate.", "A shell's centre is the mean energy of the middle 80% of its filled states, over all its element's atoms, and its marks are the means around their 10% and 90% points. Its count includes its share of the bonds, so a formally empty shell has one too.", "Energies are from the Fermi level, and states are counted down to −12 eV, or −17 for V 3d. A shell may have gaps between its marks, so its centre is a mean and needn't be a level. Weight in a distant band can pull a mark far out, and the centre too.", "Densities of states are of both spins, and are converged to about 5%, except beside narrow peaks and in dips. Those at the Fermi level are averaged over about 0.1 eV, so beside a steep edge they take in its tail.", "The rest of the states lies in shells that aren't named, such as most elements' outer s, or in no orbital, as between the atoms. Most metals' empty p shells aren't projected on, so their neighbours' counts and shares take in part of that weight.", "The remaining notes are on the crystal's structure and ground state.", "r²SCAN puts the magnetic metals Cr, Fe and Co too low in energy beside many of their compounds, so one that has been made can seem unstable, most of all where that element is among its competing phases.", "r²SCAN can give a metal moments that are too large, or that the real one lacks, and can choose the wrong order."], "structure": {"cell": {"a": 9.273, "b": 2.961, "c": 6.538, "beta": 98.25}, "sites": [["V", "2a", 0, 0, 0], ["V", "4i", 0.1401, 0, 0.4289], ["V", "4i", 0.2846, 0, 0.8556], ["Fe", "4i", 0.4276, 0, 0.2869]], "relaxed_in": "r²SCAN", "starting_structure": "a calculated one from the Alexandria database"}, "values": {"filled_shells": {"V 3d": {"electrons_per_atom": 4.0, "centre_eV": -1.78, "lower_mark_eV": -3.6, "upper_mark_eV": -0.5}, "Fe 3d": {"electrons_per_atom": 6.8, "centre_eV": -2.66, "lower_mark_eV": -3.9, "upper_mark_eV": -1.1}}, "states_at_the_fermi_level_per_eV_per_atom": 0.7, "mean_states_per_eV_per_atom_in_ranges_from_the_fermi_level": {"−1.5 to 0 eV": 1.21, "−0.3 to 0 eV": 0.68, "0 to 0.3 eV": 0.73, "0 to 1.5 eV": 1.05}, "shares_at_the_fermi_level_percent": {"V 3d": 73, "Fe 3d": 14, "the rest": 14}, "states_at_the_fermi_level_per_eV_per_atom_of_its_element": {"V 3d": 0.71, "Fe 3d": 0.34}}, "ground_state": {"method": "r²SCAN", "program": "our DFT code", "energy_above_hull_meV_per_atom": 18, "magnetic_order": "antiferromagnetic"}, "notes_on_the_results": {"notes": ["Within 1.5 eV of the Fermi level the density of states, per eV and atom and averaged over about 0.1 eV, is highest (1.52) at −1.00 eV. Within 1.5 eV of the Fermi level it is lowest (0.66) at −0.15 eV."]}, "run_times": {"this_property": ["Our DFT code, r²SCAN single point with density of states (14 atoms, 288 k-points, 1,540-point k-mesh for the density of states, spin-polarised): 77 s on 16 vCPUs (AMD EPYC)."]}}